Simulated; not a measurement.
{"material": "amorphous SiO₂/largely crystalline HfO₂ with an oxide layer of 50% Nb and 50% Zr, at 10.9×10¹⁴ cations/cm²", "family": "thinner and thicker dipole layers between amorphous silica and largely crystalline hafnia", "design": {"dopant": "Zr", "codopant": "Nb", "share": 50, "cations": 12}, "added_cations_1e14_per_cm2": {"Nb": 5.44, "Zr": 5.44}, "method": "Learned potentials made this structure. NEP89 quenched the two films, and PET-MAD relaxed them, and then, with every mass set to 25 u, melted the middle of the stack at 5000 K, held it at 3200 K for 4.5 ps, cooled it to 1400 K in 9 ps and then to 100 K, and relaxed it. r²SCAN at 500 eV (PAW, Γ point, dipole correction) then relaxed it for up to 12 steps, towards 0.12 eV/Å. Atoms tagged 0 stayed where the potentials put them, and those tagged 2 moved as one body. The undoped stacks' and crystalline oxides' values were calculated beforehand in the DFT code, with the same PAW files. A threshold shift is the vacuum step of a blank, which is the same stack with a layer of HfO₂, less this stack's. The blank's layer has as many cations as this one. What HSE06 adds to the blank is taken from a blank with eight. No cell was tested for whether bonds still join the silica to the hafnia.", "check_against_measurements": "At this dose the method failed its check. With La, Al and Y, mean shifts from the blank were 0.37 V off, where predicting no shift gives 0.29, though the three came out in the measured order. From the stack with no layer, which wasn't the check's zero, they were 0.20 V off. The measured values were interpolated or scaled from other doses, and the other elements and quantities are unchecked at this one. No measured shift was compared for Nb. No measured shift was compared for Zr.", "limits": "There is no silicon channel, gate metal or fixed charge, and the layer was put at the interface by hand. The potentials have no explicit long-range electrostatics. PET-MAD's energies favour large dipoles more than r²SCAN's do, so it probably exaggerates differences between layers. The slab's free faces can set its gap. The melt's height is fixed by an assumed volume for each oxide, which the added thickness mostly repeats.", "note": "This is one small glass. Its step scatters from glass to glass by 0.6 to 1.2 V, depending on the layer, so only the mean of many is a prediction. A state's shares are as the DFT code divides it among the atoms, and another division would give other shares.", "zero_of_the_shifts": "The blank only adds HfO₂ to HfO₂, which should shift nothing, yet its vacuum step lies 0.41 ± 0.05 V from that of the stack with no layer, for an unknown cause. So the zero of these shifts is unsure by about that much, and those from the blank were mostly more negative than the measured ones. This layer's mean shift is negative from the blank and positive from the stack with no layer, so the calculation doesn't show which way it moves a threshold.", "threshold_shift_of_all_cells_V": {"mean": -0.252, "standard_error": 0.07, "cells": 127, "mean_from_the_stack_with_no_layer": 0.148}, "r2SCAN": {"vacuum_step_hafnia_less_silica_eV": -0.181, "slab_gap_eV": 2.465, "highest_filled_state_shares": {"O": 0.95, "Si": 0.0, "Hf": 0.04, "Nb": 0.01, "Zr": 0.0}, "lowest_empty_state_shares": {"O": 0.31, "Si": 0.02, "Hf": 0.0, "Nb": 0.63, "Zr": 0.04}, "threshold_shift_V": -2.069, "largest_force_left_eV_per_angstrom": 0.099, "dopants": {"Nb": {"effective_coordination_number": 5.04, "oxygen_bond_angstrom": 1.949, "share_of_its_oxygens_on_Si": 0.19, "share_of_its_oxygens_on_Hf": 0.3}, "Zr": {"effective_coordination_number": 4.79, "oxygen_bond_angstrom": 2.041, "share_of_its_oxygens_on_Si": 0.23, "share_of_its_oxygens_on_Hf": 0.38}}, "Si_O_Si_bridges": 44, "oxygens_on_one_Si": 9, "O_O_bonds": 0}, "structure_from_the_learned_potentials": {"cell_angstrom": [10.5, 10.5, 31.0], "elements": "O O O O O Si Si Si Si O Si Si O O O O O O O O Si Si O O Si Si O O O O Si O O Si Si O O Si O O Si Si Si Si O Si O O O O O O Si Si O O O Si O O O O O Si O O O O O Si O O Hf O Hf Hf Hf Hf O O O O O O O O O O O Hf O O O O O O O O O O O O O O Hf Hf Hf O O O O O Hf Hf Hf O O O O O Hf Hf Hf Hf Hf Hf O Hf O Hf Hf O O O O O Hf Hf O O Hf O O O O O Nb O Zr O O Zr O O O O O O O O O Zr Zr O Nb O O O O O O O O O O Nb O O Nb Zr Nb Zr Nb", "tags": "011010011110010011100101011000111100001111111011100001110000000000111001221111211121211221222121121212211212212121211212122122221122111121222112111111111111111111111111111111111111111", "positions_angstrom": [[1.5, 6.109, 8.694], [1.073, 10.032, 11.524], [10.389, 7.94, 12.668], [9.453, 1.032, 5.367], [9.677, 5.456, 12.395], [4.208, 8.184, 6.372], [9.647, 2.476, 6.162], [8.982, 5.206, 10.962], [0.414, 6.41, 12.966], [4.453, 9.838, 11.277], [7.239, 4.431, 9.661], [3.072, 6.487, 8.561], [7.533, 4.379, 8.063], [1.303, 1.337, 19.864], [8.498, 3.562, 5.749], [2.8, 2.696, 7.686], [2.157, 1.442, 10.03], [0.057, 1.797, 12.002], [6.116, 5.038, 12.693], [9.347, 2.106, 7.725], [7.524, 4.675, 6.477], [9.57, 1.68, 13.356], [7.769, 8.031, 7.806], [3.763, 4.536, 11.744], [6.704, 9.218, 7.836], [0.138, 6.872, 9.035], [0.266, 2.329, 14.44], [3.265, 4.152, 5.602], [8.193, 6.123, 6.092], [9.105, 8.671, 5.566], [1.494, 1.131, 11.537], [7.55, 5.886, 10.425], [9.16, 0.728, 9.857], [8.14, 0.457, 11.075], [9.963, 10.041, 5.878], [0.976, 9.902, 5.359], [5.645, 8.907, 6.651], [2.952, 1.328, 8.551], [6.616, 0.576, 10.542], [3.376, 3.677, 15.557], [5.595, 6.282, 13.568], [3.28, 6.08, 11.592], [10.368, 8.964, 11.401], [5.288, 3.949, 11.762], [9.975, 5.652, 9.806], [2.338, 2.895, 6.13], [8.151, 1.499, 12.313], [3.58, 6.653, 10.116], [4.265, 5.634, 18.215], [3.351, 7.867, 7.725], [0.69, 3.065, 5.997], [9.98, 10.101, 7.501], [4.397, 5.188, 6.24], [5.27, 10.38, 9.952], [5.829, 9.072, 9.195], [8.524, 2.704, 14.269], [5.934, 4.643, 6.037], [2.359, 10.478, 5.974], [3.961, 5.355, 7.808], [3.424, 9.337, 5.552], [2.252, 0.192, 7.606], [2.692, 1.472, 5.379], [4.458, 0.77, 8.814], [8.807, 7.499, 6.699], [10.143, 7.243, 7.562], [4.354, 6.725, 5.625], [0.099, 8.177, 10.0], [8.454, 3.7, 10.54], [5.805, 3.9, 10.21], [9.003, 0.622, 8.282], [7.481, 0.161, 7.852], [1.746, 6.223, 12.02], [3.914, 5.063, 25.212], [5.064, 3.312, 25.637], [10.482, 7.168, 20.295], [6.843, 8.503, 21.066], [10.45, 2.996, 20.172], [1.208, 10.122, 18.629], [10.314, 3.322, 25.641], [0.168, 9.049, 19.864], [4.007, 4.2, 20.74], [1.434, 3.265, 21.908], [2.622, 3.32, 25.588], [9.783, 6.529, 18.247], [5.385, 5.063, 23.823], [7.376, 6.927, 17.363], [9.136, 3.174, 21.708], [5.384, 8.565, 23.821], [10.311, 10.321, 25.636], [0.266, 6.827, 16.372], [7.869, 10.319, 25.586], [7.911, 8.569, 23.629], [5.385, 1.566, 23.818], [7.325, 5.118, 19.743], [2.62, 10.317, 25.583], [4.086, 9.252, 14.346], [6.791, 1.811, 19.522], [2.664, 1.572, 23.628], [9.156, 1.311, 20.061], [2.662, 8.57, 23.624], [8.321, 1.955, 16.75], [5.061, 10.316, 25.633], [5.059, 6.814, 25.636], [6.417, 6.538, 21.87], [5.257, 5.647, 20.273], [1.25, 10.322, 24.11], [2.496, 1.511, 21.5], [7.913, 5.068, 23.631], [10.31, 6.818, 25.637], [6.806, 4.466, 17.251], [7.868, 6.822, 25.587], [1.984, 5.817, 16.912], [6.503, 3.316, 24.111], [7.641, 1.78, 21.438], [1.253, 3.322, 24.113], [1.856, 10.228, 22.004], [7.596, 9.328, 19.118], [7.914, 1.571, 23.63], [7.087, 10.368, 21.897], [7.871, 3.319, 25.588], [2.266, 5.132, 21.143], [3.912, 8.565, 25.209], [9.162, 8.568, 25.214], [8.259, 5.105, 21.605], [6.499, 6.815, 24.112], [9.166, 5.068, 25.215], [2.618, 6.82, 25.579], [3.917, 1.565, 25.212], [1.305, 6.954, 21.945], [8.272, 0.667, 18.384], [6.501, 10.317, 24.111], [0.134, 8.57, 23.824], [4.211, 1.251, 20.693], [6.689, 3.501, 21.968], [1.423, 8.335, 17.227], [8.66, 7.202, 21.128], [9.166, 1.571, 25.215], [3.095, 8.545, 21.491], [0.136, 1.574, 23.825], [2.663, 5.065, 23.626], [1.248, 6.819, 24.108], [6.488, 10.207, 13.335], [10.072, 0.203, 17.71], [0.134, 5.07, 23.822], [5.442, 2.532, 12.495], [7.21, 9.302, 16.068], [8.356, 5.209, 18.115], [3.282, 0.485, 17.874], [8.272, 9.04, 14.436], [2.559, 0.473, 15.512], [3.761, 6.636, 21.18], [4.901, 1.529, 18.901], [1.703, 3.877, 19.422], [9.321, 0.198, 14.095], [9.45, 7.902, 15.375], [2.488, 1.582, 12.747], [6.057, 3.398, 15.047], [1.791, 6.399, 19.523], [4.56, 8.462, 16.994], [6.518, 7.646, 13.491], [5.185, 5.947, 15.08], [2.477, 4.045, 17.628], [6.601, 1.812, 13.923], [2.817, 8.888, 19.497], [9.653, 3.024, 16.066], [9.399, 3.633, 18.467], [8.794, 9.519, 11.586], [9.372, 4.874, 16.21], [4.93, 9.047, 21.385], [0.767, 6.15, 14.481], [5.797, 0.121, 17.723], [4.307, 6.945, 12.64], [10.162, 5.094, 20.699], [5.781, 7.58, 19.402], [1.011, 2.916, 16.69], [4.211, 10.327, 16.308], [5.205, 1.009, 15.264], [4.423, 3.138, 17.764], [6.473, 8.451, 17.737], [2.291, 2.173, 14.684], [5.217, 4.371, 16.273], [2.998, 7.314, 18.179], [5.1, 9.056, 12.93]]}, "structure_after_r2SCAN": {"cell_angstrom": [10.5, 10.5, 31.0], "elements": "O O O O O Si Si Si Si O Si Si O O O O O O O O Si Si O O Si Si O O O O Si O O Si Si O O Si O O Si Si Si Si O Si O O O O O O Si Si O O O Si O O O O O Si O O O O O Si O O Hf O Hf Hf Hf Hf O O O O O O O O O O O Hf O O O O O O O O O O O O O O Hf Hf Hf O O O O O Hf Hf Hf O O O O O Hf Hf Hf Hf Hf Hf O Hf O Hf Hf O O O O O Hf Hf O O Hf O O O O O Nb O Zr O O Zr O O O O O O O O O Zr Zr O Nb O O O O O O O O O O Nb O O Nb Zr Nb Zr Nb", "tags": "011010011110010011100101011000111100001111111011100001110000000000111001221111211121211221222121121212211212212121211212122122221122111121222112111111111111111111111111111111111111111", "positions_angstrom": [[1.5, 6.109, 8.694], [1.026, 10.077, 11.47], [10.424, 7.922, 12.561], [9.453, 1.032, 5.367], [9.652, 5.461, 12.331], [4.208, 8.184, 6.372], [9.647, 2.476, 6.162], [8.945, 5.207, 10.913], [0.434, 6.385, 12.828], [4.41, 9.821, 11.211], [7.196, 4.421, 9.646], [3.072, 6.487, 8.561], [7.533, 4.379, 8.063], [1.364, 1.287, 19.548], [8.498, 3.562, 5.749], [2.8, 2.696, 7.686], [2.142, 1.463, 9.981], [0.06, 1.886, 11.879], [6.12, 4.982, 12.57], [9.347, 2.106, 7.725], [7.524, 4.675, 6.477], [9.594, 1.717, 13.236], [7.769, 8.031, 7.806], [3.741, 4.476, 11.687], [6.704, 9.218, 7.836], [0.141, 6.875, 9.025], [0.297, 2.275, 14.33], [3.265, 4.152, 5.602], [8.193, 6.123, 6.092], [9.105, 8.671, 5.566], [1.478, 1.168, 11.476], [7.512, 5.884, 10.379], [9.171, 0.682, 9.848], [8.116, 0.418, 11.041], [9.963, 10.041, 5.878], [0.976, 9.902, 5.359], [5.645, 8.907, 6.651], [2.952, 1.328, 8.551], [6.612, 0.547, 10.487], [3.467, 3.692, 15.361], [5.635, 6.241, 13.441], [3.292, 6.027, 11.536], [10.365, 8.978, 11.337], [5.263, 3.873, 11.699], [9.942, 5.666, 9.766], [2.338, 2.895, 6.13], [8.159, 1.507, 12.215], [3.633, 6.633, 10.081], [4.369, 5.553, 17.827], [3.351, 7.867, 7.725], [0.69, 3.065, 5.997], [9.98, 10.101, 7.501], [4.397, 5.188, 6.24], [5.255, 10.362, 9.927], [5.822, 9.049, 9.179], [8.581, 2.767, 14.114], [5.934, 4.643, 6.037], [2.359, 10.478, 5.974], [3.961, 5.355, 7.808], [3.424, 9.337, 5.552], [2.252, 0.192, 7.606], [2.692, 1.472, 5.379], [4.458, 0.77, 8.814], [8.807, 7.499, 6.699], [10.143, 7.243, 7.562], [4.354, 6.725, 5.625], [0.101, 8.21, 9.932], [8.422, 3.702, 10.505], [5.764, 3.861, 10.132], [9.003, 0.622, 8.282], [7.481, 0.161, 7.852], [1.731, 6.186, 11.842], [3.957, 5.021, 24.866], [5.107, 3.27, 25.291], [10.586, 7.128, 19.969], [6.983, 8.476, 20.78], [10.512, 2.934, 19.845], [1.288, 10.093, 18.322], [10.357, 3.28, 25.295], [0.208, 9.009, 19.508], [4.065, 4.127, 20.384], [1.481, 3.214, 21.591], [2.665, 3.277, 25.242], [9.892, 6.515, 17.96], [5.428, 5.021, 23.477], [7.474, 6.834, 17.077], [9.205, 3.137, 21.387], [5.426, 8.523, 23.474], [10.354, 10.278, 25.29], [0.372, 6.849, 16.141], [7.912, 10.277, 25.24], [7.954, 8.527, 23.283], [5.428, 1.524, 23.472], [7.439, 5.088, 19.443], [2.662, 10.274, 25.237], [4.122, 9.196, 14.21], [6.878, 1.744, 19.193], [2.706, 1.529, 23.282], [9.225, 1.246, 19.755], [2.704, 8.528, 23.278], [8.296, 1.867, 16.473], [5.104, 10.273, 25.287], [5.102, 6.771, 25.289], [6.521, 6.487, 21.573], [5.376, 5.56, 20.079], [1.292, 10.279, 23.764], [2.554, 1.466, 21.179], [7.955, 5.025, 23.285], [10.353, 6.776, 25.291], [6.919, 4.334, 17.033], [7.91, 6.78, 25.24], [2.067, 5.822, 16.653], [6.546, 3.273, 23.765], [7.71, 1.751, 21.104], [1.296, 3.28, 23.766], [1.948, 10.175, 21.653], [7.688, 9.241, 18.853], [7.957, 1.529, 23.284], [7.164, 10.337, 21.562], [7.914, 3.277, 25.242], [2.347, 5.07, 20.855], [3.955, 8.522, 24.863], [9.205, 8.526, 24.868], [8.376, 5.066, 21.291], [6.542, 6.773, 23.766], [9.208, 5.026, 24.869], [2.661, 6.778, 25.233], [3.96, 1.523, 24.866], [1.38, 6.911, 21.607], [8.36, 0.581, 18.08], [6.543, 10.274, 23.765], [0.177, 8.528, 23.478], [4.308, 1.211, 20.464], [6.736, 3.496, 21.582], [1.557, 8.35, 16.919], [8.772, 7.158, 20.812], [9.209, 1.528, 24.869], [3.216, 8.497, 21.185], [0.178, 1.532, 23.478], [2.706, 5.023, 23.28], [1.291, 6.777, 23.762], [6.522, 10.163, 13.189], [10.176, 0.236, 17.373], [0.176, 5.027, 23.476], [5.448, 2.448, 12.387], [7.327, 9.254, 15.88], [8.433, 5.203, 17.805], [3.349, 0.407, 17.684], [8.347, 9.02, 14.218], [2.604, 0.436, 15.345], [3.865, 6.564, 20.921], [4.975, 1.452, 18.669], [1.762, 3.802, 19.16], [9.35, 0.21, 13.934], [9.553, 7.899, 15.138], [2.493, 1.592, 12.657], [6.09, 3.424, 14.824], [1.918, 6.31, 19.214], [4.636, 8.379, 16.739], [6.568, 7.59, 13.306], [5.264, 5.953, 14.965], [2.574, 4.061, 17.418], [6.661, 1.82, 13.859], [2.879, 8.812, 19.213], [9.711, 2.97, 15.941], [9.501, 3.541, 18.09], [8.768, 9.473, 11.548], [9.432, 4.825, 15.94], [5.054, 8.98, 21.008], [0.872, 6.095, 14.305], [5.832, -0.034, 17.533], [4.304, 6.881, 12.578], [10.235, 5.044, 20.331], [5.878, 7.444, 19.099], [1.156, 2.898, 16.468], [4.248, 10.256, 16.107], [5.276, 0.961, 15.147], [4.491, 3.051, 17.533], [6.532, 8.374, 17.5], [2.324, 2.181, 14.604], [5.277, 4.364, 16.137], [3.099, 7.268, 17.874], [5.146, 9.01, 12.805]]}, "run_times": ["melt and quench of 2 cells with the learned potential PET-MAD, 64 runs (183 atoms): 2,606 to 5,944 s each on 4 vCPUs (AMD EPYC, Intel Xeon).", "r²SCAN relaxation, 127 runs (183 atoms): 111 to 763 s each on 16 vCPUs (AMD EPYC, Intel Xeon).", "HSE06 single point, 4 runs (183 atoms): 611 to 882 s each on 16 vCPUs (AMD EPYC, Intel Xeon)."]}